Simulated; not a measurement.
{"formula": "CaAuAs", "space_group": "P6_3/mmc", "property": "Raman spectrum", "method": {"name": "harmonic modes at Γ, from force constants by perturbation theory in r²SCAN", "program": "The DFT code, with our own scripts for the modes and their symmetries", "known_error": "In our tests on 8 metals, half of 23 measured Raman lines were met within 2.1%, but three were 13 to 15% off."}, "notes": ["Only a few kinds of bond are examined in naming a mode's motion, so it may also stretch others.", "The lines' areas aren't calculated.", "The k-points can move a metal's low modes far: in our tests a denser mesh raised one by half in one metal, and made a large imaginary one real in another.", "The values leave out spin–orbit coupling."], "caution": "Some of these results are doubtful; see the notes after them.", "values": {"lines_allowed_by_symmetry": 2, "strongest_line_cm-1": null, "strongest_line_percent_of_area": null, "strongest_line_efficiency_1e-9_per_cm_per_sr": null, "total_efficiency_1e-9_per_cm_per_sr": null, "lines": [{"frequency_cm-1": 50, "symmetry": "E2g", "kinetic_energy_and_motion": "Au 78%, As 22%"}, {"frequency_cm-1": 172, "symmetry": "E2g", "kinetic_energy_and_motion": "As 78%, Au 22%; stretches Au–As"}], "optical_modes_by_where_symmetry_allows_them": {"Raman": "2E2g", "infrared": "2A2u + 2E1u", "neither Raman nor infrared": "2B1g + B2u + E2u"}}, "structure": {"cell": {"a": 4.411, "c": 7.966}, "sites": [["Ca", "2a", 0, 0, 0], ["Au", "2c", "1/3", "2/3", 0.25], ["As", "2d", "1/3", "2/3", 0.75]], "relaxed_in": "r²SCAN", "starting_structure": "a calculated one from the Materials Project"}, "ground_state": {"method": "r²SCAN", "program": "dft", "energy_above_hull_meV_per_atom": 0, "magnetic_order": "none"}, "notes_on_the_results": {"notes": ["In r²SCAN the crystal has no gap, so any laser would be in resonance.", "A separate calculation of its harmonic spectrum, by frozen waves, found no imaginary mode at its own wavevectors."]}, "run_times": {"this_property": ["r²SCAN DFPT Γ-point phonons with their ground state (6 atoms, 847 k-points): 3.3 min on 16 vCPUs (AMD EPYC)."]}}